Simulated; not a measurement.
{"material": "amorphous Hf₀.₆Zr₀.₄O₂ on GaN", "family": "amorphous insulators on GaN and silicon carbide", "design": {"channel": "GaN", "host": "Hf", "guest": "Zr", "share": 0.4, "nitrogen": 0}, "what": "one cell of amorphous Hf₀.₆Zr₀.₄O₂", "formula": "Hf20Zr13O66", "method": "Quenched from the melt with the learned potential PET-MAD, which also gave the vibrations, and relaxed with its cell in r²SCAN (our DFT code). The gap with vibrations is from one snapshot, so its difference from the gap at rest is noisy. A gap is at Γ. It passes over one filled level for every 20 anions, and up to as many empty ones that are spread over fewer than ten atoms. The optical permittivity is from r²SCAN in VASP.", "check_against_measurements": {"summary": "Barriers for holes were compared with 18 photoemission values from three groups, mostly of simple oxides on GaN. A change of insulator within one group's values was 0.63 eV off, against 1.03 eV for predicting no change, but among the metal oxides alone it was hardly better than predicting no change. Barriers for electrons failed the same check (1.6 eV off, no better than no change), and oxynitrides, the interface's own dipole and the other properties are unchecked.", "properties": {"barrier for holes": {"bar": "missed, with an error in a change of 0.63 eV, where 0.5 was allowed and predicting no change gives 1.03", "least_change_taken_as_resolved": "0.65 eV"}}, "failed": {"barrier for electrons": "an error in a change of 1.63 eV, against a bar of 0.50 and 1.60 for predicting no change"}}, "known_limit": "Against 12 measured cases on GaN and SiC, ten of this method's conduction edges were within about 0.8 eV, as often high as low. MgO's was about 3 eV too low, and that of an oxide of Al and Ti 1.5 eV too high. So a change in the barrier for electrons between insulators was no better than predicting none.", "caveats": ["By our own rule, a cell is partly crystallised if its cations' strongest Bragg peak is over half a perfect crystal's. Glassy ones have 0.15 to 0.4 of it, and some lie between.", "The hybrid's gaps of these glasses can miss those of real films by about 2 eV either way. Silica's is 9.9 eV against a measured 8.9 (Afanas'ev and Stesmans, 2000), and MgO's barriers on GaN are 2.3 eV for holes and 0.1 for electrons, against a measured 1.2 and 2.8 (Supardan and colleagues, 2019)."], "quench_ps": 13.8, "partly_crystallised": false, "density_g_cm3": 7.332, "optical_permittivity_zz": 4.141, "gap_ev": {"r2scan": 4.362, "hse06": 5.455, "dielectric_dependent_pbe0": 6.141, "dielectric_dependent_pbe0_with_vibrations": 6.104}, "cations": {"Hf": {"anions_around": 6.3, "median_bond_angstrom": 2.116}, "Zr": {"anions_around": 6.385, "median_bond_angstrom": 2.124}}, "largest_force_left_ev_angstrom": 0.039, "structure_from_learned_potential": {"lattice_angstrom": [[10.965, 0.0, 0.0], [0.0, 10.965, 0.0], [0.0, 0.0, 10.965]], "sites_fractional": [["O", 0.801, 0.9193, 0.0701], ["Hf", 0.5565, 0.1952, 0.8506], ["Hf", 0.4964, 0.5947, 0.2336], ["Hf", 0.9788, 0.279, 0.9475], ["O", 0.4425, 0.0324, 0.3594], ["O", 0.812, 0.4333, 0.5337], ["O", 0.3609, 0.11, 0.5902], ["Hf", 0.9569, 0.751, 0.6063], ["Hf", 0.9672, 0.0696, 0.7046], ["Zr", 0.9513, 0.4816, 0.186], ["O", 0.4083, 0.1591, 0.9426], ["O", 0.8435, 0.5984, 0.2861], ["Hf", 0.3814, 0.9846, 0.9529], ["Zr", 0.1213, 0.8369, 0.8399], ["O", 0.0811, 0.892, 0.6559], ["O", 0.2232, 0.3856, 0.674], ["O", 0.7609, 0.5119, 0.8281], ["O", 0.3585, 0.967, 0.148], ["Hf", 0.4248, 0.4463, 0.6883], ["O", 0.2593, 0.9525, 0.8075], ["Zr", 0.3878, 0.6338, 0.9486], ["Hf", 0.6351, 0.8029, 0.9783], ["O", 0.5781, 0.6286, 0.9026], ["O", 0.7881, 0.6781, 0.0278], ["O", 0.1, 0.0372, 0.1963], ["O", 0.4486, 0.8079, 0.9319], ["O", 0.8584, 0.4241, 0.0278], ["O", 0.3178, 0.675, 0.1149], ["O", 0.595, 0.7986, 0.6238], ["Hf", 0.803, 0.7584, 0.203], ["O", 0.4255, 0.318, 0.5701], ["O", 0.175, 0.4139, 0.4433], ["Zr", 0.1546, 0.5372, 0.7522], ["O", 0.459, 0.7624, 0.3377], ["O", 0.7038, 0.0743, 0.8745], ["O", 0.6523, 0.2873, 0.4455], ["O", 0.166, 0.7548, 0.3317], ["Hf", 0.2841, 0.091, 0.2694], ["O", 0.621, 0.1884, 0.6712], ["O", 0.5844, 0.572, 0.399], ["O", 0.5412, 0.379, 0.822], ["O", 0.1355, 0.8595, 0.023], ["Zr", 0.5082, 0.1683, 0.4819], ["O", 0.6025, 0.7428, 0.154], ["O", 0.9324, 0.8295, 0.4414], ["O", 0.5637, 0.9639, 0.0498], ["Hf", 0.7187, 0.4478, 0.3752], ["O", 0.6505, 0.0698, 0.2413], ["O", 0.0743, 0.1334, 0.9492], ["Hf", 0.5285, 0.9211, 0.2424], ["O", 0.1293, 0.2179, 0.353], ["O", 0.8704, 0.3469, 0.2938], ["Zr", 0.2349, 0.364, 0.2604], ["O", 0.9141, 0.0421, 0.3366], ["O", 0.8891, 0.1533, 0.0867], ["O", 0.469, 0.5043, 0.0605], ["O", 0.6438, 0.2654, 0.0074], ["O", 0.2899, 0.2323, 0.157], ["O", 0.9681, 0.9487, 0.8616], ["Hf", 0.6771, 0.6547, 0.7294], ["O", 0.7097, 0.8554, 0.3284], ["O", 0.8103, 0.6602, 0.6133], ["O", 0.5507, 0.5672, 0.6392], ["O", 0.3475, 0.8231, 0.5689], ["O", 0.3411, 0.5816, 0.5579], ["Hf", 0.0608, 0.9129, 0.3398], ["Zr", 0.7062, 0.0929, 0.0721], ["Zr", 0.9766, 0.1997, 0.2605], ["Zr", 0.6388, 0.4535, 0.9963], ["O", 0.9944, 0.6864, 0.7907], ["Hf", 0.2559, 0.9668, 0.6089], ["O", 0.0382, 0.4436, 0.8609], ["O", 0.2194, 0.6842, 0.858], ["Hf", 0.2093, 0.5893, 0.4315], ["O", 0.9799, 0.8242, 0.1893], ["Hf", 0.9047, 0.5791, 0.9162], ["O", 0.1212, 0.1312, 0.6315], ["Hf", 0.4788, 0.7079, 0.5149], ["O", 0.198, 0.9939, 0.4251], ["O", 0.3262, 0.5019, 0.8322], ["Hf", 0.9883, 0.9849, 0.0437], ["O", 0.094, 0.6241, 0.5797], ["O", 0.8684, 0.1451, 0.5547], ["O", 0.6481, 0.4741, 0.1915], ["O", 0.7163, 0.8183, 0.8175], ["O", 0.4974, 0.0049, 0.7952], ["O", 0.119, 0.5389, 0.2532], ["Zr", 0.7895, 0.9713, 0.4521], ["O", 0.6284, 0.0179, 0.5217], ["O", 0.8981, 0.2308, 0.7806], ["O", 0.0229, 0.6105, 0.0581], ["Zr", 0.2348, 0.2593, 0.5395], ["Zr", 0.648, 0.9655, 0.71], ["Hf", 0.146, 0.7103, 0.1511], ["O", 0.3477, 0.5117, 0.3062], ["O", 0.06, 0.329, 0.1375], ["O", 0.3496, 0.24, 0.3789], ["O", 0.8417, 0.933, 0.6354], ["Zr", 0.7739, 0.283, 0.6168]]}, "structure_after_r2scan": {"lattice_angstrom": [[11.084, 0.084, -0.141], [0.084, 10.936, 0.232], [-0.141, 0.232, 10.866]], "sites_fractional": [["O", 0.8017, 0.9199, 0.0736], ["Hf", 0.5578, 0.1964, 0.8503], ["Hf", 0.4929, 0.5943, 0.2316], ["Hf", 0.9767, 0.2782, 0.9467], ["O", 0.4484, 0.039, 0.3536], ["O", 0.8134, 0.4345, 0.534], ["O", 0.3626, 0.0998, 0.5862], ["Hf", 0.9505, 0.7535, 0.6068], ["Hf", 0.9686, 0.0681, 0.6934], ["Zr", 0.9523, 0.4791, 0.1869], ["O", 0.403, 0.1638, 0.925], ["O", 0.8461, 0.5933, 0.2869], ["Hf", 0.3787, 0.9895, 0.9521], ["Zr", 0.1182, 0.8363, 0.842], ["O", 0.0787, 0.893, 0.6542], ["O", 0.2227, 0.3878, 0.6783], ["O", 0.7554, 0.5154, 0.8333], ["O", 0.3563, 0.9718, 0.1461], ["Hf", 0.4247, 0.451, 0.6847], ["O", 0.2585, 0.9473, 0.8085], ["Zr", 0.3866, 0.6384, 0.9483], ["Hf", 0.6304, 0.8086, 0.977], ["O", 0.5747, 0.6362, 0.9], ["O", 0.7867, 0.6798, 0.0282], ["O", 0.1001, 0.0356, 0.1976], ["O", 0.4447, 0.8123, 0.9419], ["O", 0.858, 0.4248, 0.0295], ["O", 0.3188, 0.6734, 0.1165], ["O", 0.5917, 0.805, 0.619], ["Hf", 0.8038, 0.7569, 0.2029], ["O", 0.4237, 0.3102, 0.5848], ["O", 0.1731, 0.4091, 0.4433], ["Zr", 0.1528, 0.5363, 0.7559], ["O", 0.4562, 0.7656, 0.3324], ["O", 0.7047, 0.0767, 0.8828], ["O", 0.648, 0.2933, 0.4461], ["O", 0.1694, 0.75, 0.3276], ["Hf", 0.2837, 0.0902, 0.2703], ["O", 0.6232, 0.1829, 0.672], ["O", 0.5857, 0.5719, 0.396], ["O", 0.5447, 0.3821, 0.8207], ["O", 0.136, 0.8634, 0.0243], ["Zr", 0.5074, 0.1725, 0.4833], ["O", 0.605, 0.7431, 0.1534], ["O", 0.9298, 0.8231, 0.4341], ["O", 0.5629, 0.9715, 0.0555], ["Hf", 0.7206, 0.4505, 0.3718], ["O", 0.6676, 0.058, 0.2546], ["O", 0.0765, 0.1357, 0.955], ["Hf", 0.5287, 0.9217, 0.243], ["O", 0.1357, 0.2116, 0.3539], ["O", 0.874, 0.3432, 0.2969], ["Zr", 0.2378, 0.3642, 0.2616], ["O", 0.9188, 0.0403, 0.3381], ["O", 0.8902, 0.1543, 0.0854], ["O", 0.469, 0.5049, 0.059], ["O", 0.6411, 0.2641, 0.0118], ["O", 0.2912, 0.2347, 0.157], ["O", 0.9699, 0.9541, 0.86], ["Hf", 0.672, 0.6606, 0.7294], ["O", 0.7066, 0.8412, 0.3328], ["O", 0.8085, 0.6612, 0.6198], ["O", 0.5517, 0.5698, 0.6362], ["O", 0.3468, 0.8153, 0.5784], ["O", 0.3445, 0.5795, 0.5475], ["Hf", 0.0611, 0.906, 0.3386], ["Zr", 0.7104, 0.0919, 0.077], ["Zr", 0.9818, 0.1984, 0.2623], ["Zr", 0.638, 0.4538, 0.9949], ["O", 0.9935, 0.6905, 0.792], ["Hf", 0.256, 0.9614, 0.6088], ["O", 0.0343, 0.4445, 0.8624], ["O", 0.208, 0.6777, 0.8769], ["Hf", 0.2038, 0.5853, 0.4324], ["O", 0.9818, 0.8213, 0.187], ["Hf", 0.9006, 0.5826, 0.9159], ["O", 0.124, 0.1304, 0.63], ["Hf", 0.477, 0.711, 0.5122], ["O", 0.2, 0.9818, 0.4243], ["O", 0.3316, 0.5156, 0.8221], ["Hf", 0.9895, 0.9859, 0.0436], ["O", 0.0947, 0.6255, 0.5815], ["O", 0.8682, 0.1498, 0.5488], ["O", 0.6487, 0.4738, 0.1897], ["O", 0.7166, 0.8203, 0.8179], ["O", 0.5054, 0.9987, 0.8016], ["O", 0.1199, 0.5372, 0.2522], ["Zr", 0.7816, 0.9708, 0.4357], ["O", 0.6305, 0.0234, 0.517], ["O", 0.8992, 0.2268, 0.7764], ["O", 0.0186, 0.6124, 0.0569], ["Zr", 0.2386, 0.2584, 0.5477], ["Zr", 0.6496, 0.9698, 0.7071], ["Hf", 0.1466, 0.707, 0.1468], ["O", 0.349, 0.5089, 0.3057], ["O", 0.0596, 0.3295, 0.1386], ["O", 0.3497, 0.2442, 0.3831], ["O", 0.8419, 0.9309, 0.6274], ["Zr", 0.7745, 0.2821, 0.6162]]}, "run_times": ["r²SCAN and HSE06 on the channel's crystal in our DFT code (4 atoms): 11 s on 16 vCPUs (Intel Xeon).", "melt, quench and vibrations of the glass with PET-MAD, 6 runs (99 atoms): 1,323 to 3,395 s each on 4 vCPUs (AMD EPYC, Intel Xeon).", "r²SCAN relaxation of the glass in our DFT code, 6 runs (99 atoms): 97 to 280 s each on 16 vCPUs (AMD EPYC, Intel Xeon).", "levels of the glass in our DFT code, once with HSE06 and twice with dielectric-dependent PBE0, 6 runs (99 atoms): 339 to 911 s each on 16 vCPUs (AMD EPYC, Intel Xeon).", "melt and quench of the insulator on the channel with PET-MAD, 10 runs (282 atoms): 814 to 1,412 s each on 16 vCPUs (AMD EPYC, Intel Xeon).", "r²SCAN relaxation of the stack in our DFT code, 10 runs (372 atoms): 387 to 1,200 s each on 16 vCPUs (AMD EPYC, Intel Xeon)."]}